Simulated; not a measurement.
{"step": "Ti(CH3)* → Ti* + CH3*", "face": "TiSi(210)", "about": "Part of a network of reactions for the thermal atomic layer deposition of TiSi on itself. The slab was cut from the crystal at rev-vdW-DF2's lattice (a = 6.520, b = 3.632, c = 4.994 Å), and is 8.2 Å thick, with its lowest 56% of atoms held and Si outermost. In rev-vdW-DF2 it had the lowest surface energy of 38 endings of 9 low-index faces that aren't polar, each in its smallest cell, at chemical potentials midway between those of the film's equilibria with its two neighbouring solids. In rev-vdW-DF2's tests of this slab with Cl, CO and an adatom, a finer k-mesh than the energies' moved an energy of adsorption by up to 0.005 eV (0.3%), a wider cell (where the site was the same) by 0.006 eV (0.4%), and more held layers by 0.03 eV (1.6%), where the percentages are of those energies' mean size.", "method": "Plane-wave PAW DFT in our DFT code. rev-vdW-DF2 made the structures and vibrations, from starts that learned potentials proposed, and r²SCAN+rVV10, optB88-vdW and RPBE are single points on those structures. optB88-vdW is close kin to rev-vdW-DF2, so their agreement shows little, and RPBE has no dispersion, so it binds large fragments too weakly. A star marks what is adsorbed. Each fragment is alone in its cell on a clean face, where a film that grows is crowded and rough. Energies are electronic, with no zero-point energy unless they say so. The slab is Ti32Si32, with its lowest 36 atoms held, in a cell of 0.97 nm² by 25 Å, with a dipole correction. Its k-mesh is 2×2 shifted for structures and 3×3 shifted for energies, which are extrapolated from a Gaussian smearing of 0.2 eV. Each energy had a search for lower electronic states. rev-vdW-DF2's also tested for a magnet, and the other methods have spin only where it found one. Wavenumbers are with the slab held still, so by the reduced mass the stretch of a bond to one of its atoms is too low, by up to about half where that atom is much the lighter. Reactants and products are each at their lowest found, and apart, from runs that aren't among those timed here. Atoms count as bonded within 1.22 times the sum of their covalent radii plus 0.1 Å, and hollows of different stacking aren't told apart.", "search": "The learned potential PET-MAD began 18 scans and 40 guesses with the bonds half made, and refined the lowest, which it also tried at 24 other places. Another learned potential climbed from 32 copies of the lowest tops. DFT tried 4 of the lowest paths, and a lower one may exist. Moves between sites and conformers are taken to be faster than the step. One calculator jumped between all these structures, which is the likely cause of any warning on its trajectory's energy.", "known_errors": ["Against 15 barriers of small molecules on Ru, Rh, Ir and NiAl, derived from measurements (three are those of functionals that match molecular beams, one of them RPBE), the mean absolute error was 0.41 eV (46% of the mean size) in rev-vdW-DF2, 0.50 (55%) in r²SCAN+rVV10, 0.35 (39%) in optB88-vdW and 0.16 (18%) in RPBE. On average rev-vdW-DF2 put the 7 from the gas 0.56 eV (77%) too low, the 5 splittings on the surface 0.29 eV (31%) too low and the 3 recombinations 0.28 eV (22%) too high. In rev-vdW-DF2, 29 differences between them of over 0.2 eV (0.87 on average) were 58% off, and 86% had the right sign. So rev-vdW-DF2 missed our pass mark (0.2 eV and 25%, with differences under 50% off and 85% right in sign). RPBE met it. Trends between faces are barely tested. No measured case had a halogen, a precursor or a large ligand, or was on Mo or a silicide.", "In all 26 whole reactions that were checked against tabulated enthalpies (of metal halides, carbonyls and RuO₄), all four methods put the way from the gaseous precursor to the film too far uphill, by a mean 1.6 to 1.9 eV a molecule (47% to 57% of the mean size). Their spread doesn't show this error, and how it's shared among the steps is unknown.", "A random 162 steps were searched again on PET-MAD alone, about three times as hard and from another seed. In rev-vdW-DF2 its top was over 0.1 eV lower (about 14% of a typical barrier) in 24, and that much higher in 11. Only 10 of the lower ones were converged saddles that lead to the products, and those were at most 0.5 eV lower.", "As a test of the program alone, VASP made r²SCAN+rVV10 single points on the same structures for 1099 steps of smaller fragments without spin. Its barriers differed from our DFT code's by a mean 0.004 eV (0.6% of their mean size), and by at most 0.03."], "outcome": "The top is a saddle that was converged on DFT's forces, with a negative curvature along its mode. DFT relaxations from its two sides gave the structures before and after it. Those could stop at 0.05 eV/Å, so either may be a shelf and no true minimum.", "top_above_the_reactants_eV": {"rev-vdW-DF2": 1.09, "r²SCAN+rVV10": 1.04, "optB88-vdW": 1.0, "RPBE": 0.98, "range": "0.11 eV, 11% of their mean size (0.09 eV without RPBE)"}, "reaction_energy_eV": {"rev-vdW-DF2": 0.71, "r²SCAN+rVV10": 0.7, "optB88-vdW": 0.74, "RPBE": 0.83, "range": "0.13 eV, 17% of their mean size (0.04 eV without RPBE)", "signs": "agree"}, "rates": {"about": "By transition-state theory, at kT/h over the highest in free energy of the top and the two sides, with no tunnelling, diffusion or count of equivalent paths. Where two fragments meet, a constant is per site, and is to be multiplied by both coverages. The adsorbate's atoms vibrate harmonically on a rigid slab, with imaginary modes and those under 50 cm⁻¹ raised to that, which understates the entropy of what is loosely bound.", "°C": [200, 300, 400], "forward": {"rev-vdW-DF2_zero_point_change_to_the_top_eV": -0.03, "rev-vdW-DF2_prefactor_over_the_top_at_300_°C_per_s": "1.7e+13", "log10_rate_constant_per_s": {"rev-vdW-DF2": [1.9, 3.9, 5.3], "r²SCAN+rVV10": [2.4, 4.3, 5.7], "optB88-vdW": [2.9, 4.7, 6.0], "RPBE": [3.0, 4.9, 6.1], "range": [1.1, 1.0, 0.8], "range_without_RPBE": [1.0, 0.8, 0.7]}}, "backward": {"rev-vdW-DF2_zero_point_change_to_the_top_eV": -0.06, "rev-vdW-DF2_prefactor_over_the_top_at_300_°C_per_s": "2.8e+13", "log10_rate_constant_per_s": {"rev-vdW-DF2": [10.0, 10.7, 11.2], "r²SCAN+rVV10": [10.3, 11.0, 11.4], "optB88-vdW": [11.3, 11.8, 12.1], "RPBE": [12.4, 12.6, 12.8], "range": [2.4, 1.9, 1.6], "range_without_RPBE": [1.3, 1.1, 0.9]}}}, "in_rev-vdW-DF2": {"apart": {"Ti(CH3)*": "Ti to 2 Si and 3 Ti; C to 1 Ti", "Ti*": "Ti to 3 Si and 2 Ti", "CH3*": "C to 1 Si and 2 Ti; H to 1 Ti"}, "along_the_path": {"before": {"eV_against_the_top_on_the_structures_mesh": -1.09, "parting_Ti1–C2_Å": 2.1, "bonded": "Ti to 2 Si and 3 Ti; C to 1 Ti"}, "top": {"eV_against_the_top_on_the_structures_mesh": 0.0, "parting_Ti1–C2_Å": 3.54, "bonded": "Ti to 3 Si and 2 Ti; C to 1 Ti"}, "after": {"eV_against_the_top_on_the_structures_mesh": -0.01, "parting_Ti1–C2_Å": 3.94, "bonded": "Ti to 3 Si and 2 Ti; C to 1 Ti"}}, "at_the_top": {"bonds_to_the_slab_Å": {"Ti1–Ti(s)": [2.37, 2.93], "Ti1–Si(s)": [2.71, 2.73, 2.79], "C2–Ti(s)": [2.17]}, "own_bonds_Å": {"C2–H3": 1.11, "C2–H4": 1.11, "C2–H5": 1.1}, "bader_charge_e": 0.24, "bader_charges_e": {"Ti1": 0.78, "C2": -0.43, "H3": -0.01, "H4": -0.1, "H5": -0.01}, "work_function_eV": {"clean": 4.59, "with_it": 4.15}, "d_band_centre_of_the_bonded_atoms_when_clean_eV": 1.03, "moment_of_the_cell_μB": 1.83, "largest_move_of_a_slab_atom_Å": 0.34, "wavenumbers_cm-1": "27i 95 108 120 148 218 363 421 462 1091 1337 1359 2835 2920 2987", "structure_Å": "Ti1 0.00 0.00 1.27; C2 -3.43 0.42 2.06; H3 -3.74 1.37 2.52; H4 -2.44 0.17 2.50; H5 -4.13 -0.37 2.38; Si(s) 0.82 1.63 -0.74; Ti(s) -0.74 -0.47 -0.93; Ti(s) 2.42 -0.27 -0.37; Si(s) 0.84 -2.32 0.11; Si(s) -1.37 2.10 0.05; Ti(s) -3.57 0.76 -0.08"}}, "run_times": ["a search for a fragment's poses with the learned potential PET-MAD (69 atoms): 138 s on 16 vCPUs (AMD EPYC).", "a search for a step's saddles with the learned potential PET-MAD (69 atoms): 509 s on 16 vCPUs (Intel Xeon).", "rev-vdW-DF2 search for a saddle and its ends in our DFT code, with the learned potential PET-MAD choosing the steps, 2 runs (69 atoms): 695 to 1,616 s each on 16 vCPUs (Intel Xeon).", "rev-vdW-DF2 relaxation of a slab in our DFT code (64 atoms): 52 s on 16 vCPUs (Intel Xeon).", "rev-vdW-DF2 single point on a slab in our DFT code, with a search for lower electronic states, 3 runs (64 to 69 atoms): 60 to 227 s each on 16 vCPUs (AMD EPYC, Intel Xeon).", "r²SCAN+rVV10 single point on a slab in our DFT code, with a search for lower electronic states, 2 runs (64 to 69 atoms): 339 to 346 s each on 16 vCPUs (AMD EPYC, Intel Xeon).", "optB88-vdW single point on a slab in our DFT code, with a search for lower electronic states, 2 runs (64 to 69 atoms): 72 to 127 s each on 16 vCPUs (AMD EPYC, Intel Xeon).", "RPBE single point on a slab in our DFT code, with a search for lower electronic states, 2 runs (64 to 69 atoms): 32 to 396 s each on 16 vCPUs (Intel Xeon).", "searches for saddles and their ends with a learned potential, and not DFT (69 atoms): 21 s on one shared H100.", "rev-vdW-DF2 force constants of an adsorbate by finite differences in our DFT code (69 atoms): 1,146 s on 16 vCPUs (Intel Xeon)."]}